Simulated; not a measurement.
{"formula": "CaPd4In", "space_group": "F-43m", "property": "relaxed structure and formation energy", "method": {"name": "r²SCAN", "program": "dft", "known_error": "On alloys and other crystals with few anions or none in our tests, it missed measured formation enthalpies by 0.05 eV per atom and volumes by 1.5% on average. Its competing phases and elements may have used any of our builds. Put on one zero, their energies agreed within 0.13 meV per atom in nine of ten, but about one magnetic run in fifty ended in another state."}, "notes": ["A learned potential took the relaxation's first steps, and DFT finished it. No distortion of lower symmetry was looked for, except any that an order of spins or orbitals brings, so the crystal may be unstable against one.", "The hull is built from a list of measured and predicted phases of these elements, in the same method. Most of those were relaxed by a learned potential and then loosely by DFT, which in a few left the potential's cell as it was.", "In our tests the cohesive energies of 22 transition metals missed by 0.4 eV per atom on average, and a compound carries its elements' errors in proportion.", "The states at the Fermi level are averaged over about 0.1 eV.", "The formation energy is relative to fcc Ca, fcc Pd (ferromagnetic in r²SCAN, unlike the real metal; the moments lower that metal by about 10 meV per Pd atom) and tetragonal In.", "Our list of phases has no other structure of this formula, so none was compared."], "structure": {"cell": {"a": 7.564}, "sites": [["Ca", "4a", 0, 0, 0], ["Pd", "16e", 0.6245, 0.6245, 0.6245], ["In", "4c", 0.25, 0.25, 0.25]], "relaxed_in": "r²SCAN", "before_relaxation": {"source": "a calculated one from the Alexandria database", "space_group": "F-43m", "cell": {"a": 7.636}, "sites": [["Ca", "4a", 0, 0, 0], ["Pd", "16e", 0.6246, 0.6246, 0.6246], ["In", "4c", 0.25, 0.25, 0.25]]}}, "values": {"formation_energy_eV_per_atom": -0.566, "energy_above_hull_meV_per_atom": 75, "cohesive_energy_eV_per_atom": 4.05, "band_gap_eV": 0.0, "states_at_fermi_level_per_eV_per_atom": 0.44, "unenhanced_sommerfeld_coefficient_mJ_per_K2_per_mol_of_atoms": 1.04, "density_g_per_cm3": 8.91, "volume_Å3_per_atom": 18.03, "magnetic_order": "none", "dimensions_of_bonding": 3, "is_polar": false, "nearest_neighbours_Å": {"Pd–Pd": 2.66, "Pd–In": 3.13, "Ca–Pd": 3.14}, "neighbours": {"Ca": "12 Pd at 3.14 Å and 4 In at 3.28 Å", "Pd": "6 Pd (3 at 2.66 and 3 at 2.68 Å), 3 In at 3.13 Å and 3 Ca at 3.14 Å [icosahedron]", "In": "12 Pd at 3.13 Å and 4 Ca at 3.28 Å"}, "lowest_mixture_of_other_formulas": [{"formula": "CaPd2", "space_group": "Fd-3m", "share_of_atoms": 0.5, "formation_energy_eV_per_atom": -0.716, "structure_is_from": "the Materials Project"}, {"formula": "Pd2In", "space_group": "Pnma", "share_of_atoms": 0.5, "formation_energy_eV_per_atom": -0.566, "structure_is_from": "the Materials Project"}], "energy_above_that_mixture_meV_per_atom": 75}, "notes_on_the_results": {"notes": ["No lower state came from starting with parallel spins."]}, "run_times": {"relaxation_and_ground_state": ["The learned potential PET-MAD, first guess at the structure, which DFT may not use (6 atoms): 12 s on 4 vCPUs (AMD EPYC).", "r²SCAN single point, 5 runs (6 atoms): from 6 s (7×7×7 k-mesh, light settings) to 8 s (7×7×7 k-mesh, spin-polarised, light settings) on 4 vCPUs (AMD EPYC), summing to 37 s.", "r²SCAN relaxation (6 atoms, 7×7×7 k-mesh, 4 steps): 9 s on 4 vCPUs (AMD EPYC).", "r²SCAN single point with band energies (6 atoms, 432 k-points, bands at 72 k-points): 12 s on 4 vCPUs (AMD EPYC).", "Together these used 4.7 vCPU-minutes."]}}